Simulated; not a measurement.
{"formula": "Tb3Si2O6Cl5", "space_group": "C2/m", "property": "lattice thermal conductivity", "of": {"temperature_K": 300}, "method": {"name": "harmonic phonons by finite displacements in r²SCAN", "program": "Our DFT code for the forces and phonopy 4.13 for the interpolation, with our own scripts for the force constants and sums", "known_error": "In our tests of r²SCAN, 11 of 136 crystals with a measured structure had an imaginary mode, and in 7 crystals whose lowest mode was at 20i to 73i cm⁻¹, VASP's lay within 9 cm⁻¹ of it."}, "notes": ["Wavevectors q are in the reciprocal axes of the conventional cell.", "Our tests of these vibrations against measurement had no crystal with a partly filled 4f shell in the core.", "The remaining notes are on the crystal's structure and ground state.", "Tb is calculated as trivalent, with its 4f electrons held in the core, so their moment and levels are left out. Its PAW file is pslibrary's, regenerated with an added f projector that was set by agreement with VASP.", "Tb's filled 4f level can really lie above the anions' bands, and narrow the gap greatly.", "The gap in r²SCAN is usually too narrow, unless a real 4f level lies inside it."], "caution": "Some of these results are doubtful; see the notes after them.", "structure": {"cell": {"a": 10.576, "b": 10.418, "c": 11.677, "beta": 103.21}, "sites": [["Tb", "4e", 0.25, 0.25, 0], ["Tb", "8j", 0.1669, 0.2486, 0.6694], ["Si", "8j", 0.0363, 0.1453, 0.144], ["O", "4g", 0, 0.142, 0], ["O", "4i", 0.0479, 0, 0.1935], ["O", "8j", 0.0872, 0.2187, 0.8281], ["O", "8j", 0.1744, 0.2177, 0.1718], ["Cl", "4i", 0.2233, 0, 0.6658], ["Cl", "4i", 0.3133, 0, 0.0029], ["Cl", "4i", 0.3779, 0, 0.3581], ["Cl", "8j", 0.1055, 0.2189, 0.4201]], "relaxed_in": "r²SCAN", "starting_structure": "a calculated one from the Materials Project"}, "values": {"conductivity_W_per_m_K": null}, "ground_state": {"method": "r²SCAN", "program": "our DFT code", "energy_above_hull_meV_per_atom": 0, "magnetic_order_without_4f_moments": "none"}, "notes_on_the_results": {"notes": ["No conductivity was calculated, since the Boltzmann equation needs every phonon to be real.", "There are imaginary modes at 6 of the 6 wavevectors that were calculated. The lowest calculated mode is 113i cm⁻¹ at q = (1, 0, 1/2). It has 50% of its kinetic energy on O and 49% on Tb. O moves furthest. So the crystal would distort at 0 K, unless zero-point motion prevents it. Heat can make such a structure stable, which harmonic phonons can't show."]}, "run_times": {"this_property": ["Our DFT code, r²SCAN single point, 235 runs: from 14 s (32 atoms, 32 k-points) to 62 s (64 atoms, 16 k-points) on 16 vCPUs (AMD EPYC), summing to 2.0 h.", "Our DFT code, r²SCAN DFPT permittivity and Born charges with their ground state (32 atoms, 18 k-points, 4×4×4 k-mesh for the field's response in a reduced basis): 5.0 min on 16 vCPUs (AMD EPYC).", "phonopy, phonon spectrum and thermal properties from given force constants (32 atoms): 9 s on 4 vCPUs (AMD EPYC).", "phonopy, phonon density of states from given force constants (32 atoms): 3 s on 4 vCPUs (AMD EPYC).", "Together these used 34 vCPU-hours."]}}